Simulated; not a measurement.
{"formula": "SrCaNiWO6", "space_group": "Pc", "property": "electric field gradients and quadrupole couplings", "method": {"name": "r²SCAN+U (U = 2.4 eV on Ni and 3 eV on W)", "program": "our DFT code", "known_error": "In our tests on 74 crystals, none a known magnet or with a U, 83 quadrupole couplings lay typically 10% from the measured ones, but small ones can be far off, and in four salts with nearly degenerate d orbitals Fe's Mössbauer splittings were mostly 1.6 to 3 times too large."}, "notes": ["The gradients are for atoms at rest. Vzz is the tensor's principal value of largest size. A coupling is the size of eQVzz/h, for the isotope's tabulated quadrupole moment Q (Stone, IAEA, INDC(NDS)-0833, 2021). A site's number counts its element's sites in the structure's order.", "Spin–orbit coupling is left out, which can move the gradients at and beside W. In our tests it moved some heavy elements' by next to nothing, and Bi's in Bi₂Se₃ by over half.", "The gradient at Ni is less sure than the known error says. In our repeats of gradients over 0.3 × 10²¹ V/m² that passed our other checks, our DFT code's and VASP's sizes differed by over a quarter at 17 of 48 sites of Ni and 12 of 44 of Ir, against 4% of all others.", "We haven't compared a gradient at W with measurement, so the known error doesn't cover it.", "The gradients are those of the magnetic state, whose order, uneven filling of the orbitals or slight distortion can give a site a gradient or an asymmetry that the structure's symmetry forbids. Where it makes a site's atoms differ, the largest is given. An NQR line leaves out the hyperfine field of that order, which would split it.", "The remaining notes are on the crystal's structure and ground state.", "In our tests on oxides of divalent Mn or Ni, the gap in r²SCAN with a U was mostly too narrow, by up to 1.8 eV.", "With spin–orbit coupling a gap in r²SCAN+U is usually too narrow, so it needn't be nearer the real one than the gap without.", "r²SCAN+U can choose the wrong magnetic order, or give one to a crystal that really has none."], "caution": "Some of these results are doubtful; see the notes after them.", "values": {"sites": {"Sr": {"Vzz_1e21_V_per_m2": -4.03, "asymmetry": 0.73, "isotope": "87Sr", "quadrupole_coupling_size_MHz": 29.7, "highest_NQR_line_MHz": 4.73}, "Ca": {"Vzz_1e21_V_per_m2": -1.87, "asymmetry": 0.38, "isotope": "43Ca", "quadrupole_coupling_size_MHz": 1.84, "highest_NQR_line_MHz": 0.389}, "Ni": {"Vzz_1e21_V_per_m2": 0.5, "asymmetry": 1.0, "isotope": "61Ni", "quadrupole_coupling_size_MHz": 1.96, "highest_NQR_line_MHz": 1.13}, "W": {"Vzz_1e21_V_per_m2": -2.35, "asymmetry": 0.79}, "O1": {"Vzz_1e21_V_per_m2": 3.32, "asymmetry": 0.54, "Vzz_axis": "towards a neighbouring Ni", "isotope": "17O", "quadrupole_coupling_size_MHz": 2.06, "highest_NQR_line_MHz": 0.587}, "O2": {"Vzz_1e21_V_per_m2": 3.1, "asymmetry": 0.64, "Vzz_axis": "along its bonds to Ni and W", "isotope": "17O", "quadrupole_coupling_size_MHz": 1.92, "highest_NQR_line_MHz": 0.539}, "O3": {"Vzz_1e21_V_per_m2": 3.23, "asymmetry": 0.45, "Vzz_axis": "towards a neighbouring Ni", "isotope": "17O", "quadrupole_coupling_size_MHz": 2.0, "highest_NQR_line_MHz": 0.58}, "O4": {"Vzz_1e21_V_per_m2": 3.31, "asymmetry": 0.41, "Vzz_axis": "towards a neighbouring Ni", "isotope": "17O", "quadrupole_coupling_size_MHz": 2.05, "highest_NQR_line_MHz": 0.597}, "O5": {"Vzz_1e21_V_per_m2": 3.28, "asymmetry": 0.3, "Vzz_axis": "towards a neighbouring Ni", "isotope": "17O", "quadrupole_coupling_size_MHz": 2.03, "highest_NQR_line_MHz": 0.599}, "O6": {"Vzz_1e21_V_per_m2": 3.29, "asymmetry": 0.57, "Vzz_axis": "towards a neighbouring Ni", "isotope": "17O", "quadrupole_coupling_size_MHz": 2.04, "highest_NQR_line_MHz": 0.579}}}, "structure": {"cell": {"a": 5.502, "b": 5.567, "c": 9.533, "beta": 125.19}, "sites": [["Sr", "2a", 0, 0.2231, 0], ["Ca", "2a", 0.4825, 0.2964, 0.497], ["Ni", "2a", 0.2444, 0.2474, 0.7492], ["W", "2a", 0.7458, 0.2488, 0.2504], ["O", "2a", 0.0674, 0.0519, 0.2906], ["O", "2a", 0.4443, 0.462, 0.2193], ["O", "2a", 0.5091, 0.0318, 0.7074], ["O", "2a", 0.5632, 0.2711, 0.009], ["O", "2a", 0.9023, 0.2364, 0.49], ["O", "2a", 0.9916, 0.4806, 0.7847]], "relaxed_in": "r²SCAN+U (U = 2.4 eV on Ni and 3 eV on W)", "starting_structure": "a calculated one from the Alexandria database"}, "ground_state": {"method": "r²SCAN+U", "program": "our DFT code", "energy_above_hull_meV_per_atom": 12, "magnetic_order": "antiferromagnetic"}, "notes_on_the_results": {"notes": ["By Löwdin's projections, O1's p orbital along the axis of Vzz holds 1.63 electrons, and the two across it 1.69 each on average; O4's p orbital along the axis of Vzz holds 1.63 electrons, and the two across it 1.69 each on average; O6's p orbital along the axis of Vzz holds 1.63 electrons, and the two across it 1.69 each on average. These counts move charge from anions to cations, so they compare only between sites with like neighbours, and to about 0.03 electron. In our tests an imbalance of under 0.2 electron followed the gradient poorly.", "Where the asymmetry is near 1, Vzz's sign and axis say little.", "The remaining notes are on the crystal's structure and ground state.", "The ground state's band edges weren't searched for again with spin–orbit coupling, so its gap with that may be too wide."]}, "run_times": {"this_property": ["Our DFT code, r²SCAN+U single point with electric field gradients (40 atoms, 80 k-points, spin-polarised): 1.8 min on 16 vCPUs (AMD EPYC).", "Our DFT code, r²SCAN+U single point (40 atoms, 80 k-points, spin-polarised): 2.0 min on 16 vCPUs (AMD EPYC).", "Together these used 60 vCPU-minutes."]}}